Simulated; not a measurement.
{"formula": "ThSnS", "space_group": "P4/nmm", "property": "band gap", "method": {"name": "HSE06, without phonons or spin–orbit coupling, but for the values that name the coupling", "program": "dft", "known_error": "In our tests HSE06 closed several narrow gaps, of up to 0.3 eV, and an optical one of 0.75 eV. A zero can also be false where the real crystal has a lower symmetry."}, "notes": ["The calculation keeps the crystal's symmetry, so it could miss a gap that needs orbitals or charges to order, or atoms to pair."], "caution": "The crystal's structure or ground state is in some doubt; see the notes after the results.", "values": {"band_gap_eV": 0.0, "band_gap_with_spin_orbit_eV": 0.0}, "structure": {"origin_choice": 2, "cell": {"a": 4.107, "c": 8.868}, "sites": [["Th", "2c", 0.25, 0.25, 0.2996], ["Sn", "2a", 0.75, 0.25, 0], ["S", "2c", 0.25, 0.25, 0.6275]], "relaxed_in": "r²SCAN", "starting_structure": "a calculated one from the Open Quantum Materials Database"}, "ground_state": {"method": "r²SCAN", "program": "dft", "energy_above_hull_meV_per_atom": 0, "band_gap_eV": 0.0, "band_gap_with_spin_orbit_eV": 0.0, "magnetic_order": "none"}, "notes_on_the_results": {"notes": ["When HSE06 is made self-consistent with spin–orbit coupling, there is still no gap.", "The remaining notes are on the crystal's structure and ground state.", "Learned potentials relaxed some other structures of this formula and put them higher, and DFT didn't calculate them, so one may still be lower."]}, "run_times": {"this_property": ["HSE06 single point with band energies (6 atoms, 147 k-points, bands at 4 k-points): 11 s on 16 vCPUs (AMD EPYC).", "r²SCAN+SOC single point with band energies (6 atoms, 192 k-points, with a search for the band edges over many further k-points): 8 s on 16 vCPUs (AMD EPYC).", "HSE06+SOC single point with band energies (6 atoms, 147 k-points, bands at 3 k-points): 5.2 min on 16 vCPUs (Intel Xeon).", "Together these used 88 vCPU-minutes."]}}